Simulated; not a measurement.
{"material": "AlN with Mg on 25% of the cation sites and Zr on 25% of the cation sites, with the dopants in quasi-random arrangement 2, stress-free", "series": ["AlN with 12 Mg on cation sites and 12 Zr on cation sites, in a cell of 48 formula units, stress-free: the dopants' arrangement changes", "AlN with n Mg on cation sites and n Zr on cation sites, in a cell of 48 formula units, with the dopants in quasi-random arrangement 2, stress-free: the number n changes"], "method": "Plane-wave PAW DFT in our DFT code, with static nuclei, in a neutral periodic cell of 48 formula units, Al24Mg12Zr12N48. Structures were searched with the learned potential PET-MAD, which also proposed the steps, and relaxed on r²SCAN+rVV10's forces at the k-point (¼, ¼, ¼). Values in r²SCAN, PBEsol and LDA are each relaxed again in that functional, on its own lattice, and HSE06's are single points on the r²SCAN+rVV10 structures. Energies, gaps and charges are taken on four k-points that include Γ, after a search for lower electronic states, which also tries spin in the main method, and in the others if the gap is narrow. A gap is between the last filled and the first empty level there, a defect's included. The smooth cutoff is centred at 570 eV, or 510 eV in HSE06. The cell's size and c/a are free, and it keeps its hexagonal or cubic shape. The cations are in one fixed quasi-random arrangement. Coordinations are Hoppe's effective ones, with their weighted bond lengths. The layered structure is the wurtzite's own cell, relaxed with each column's mean buckling held at zero, so it needn't be a minimum. Rock salt and zinc blende have a quasi-random arrangement of their own. Two cells' levels are lined up by the mean electrostatic potential at their N atoms. There is no vibrational, surface or interface energy.", "known_errors": ["The checks against measurements give mean differences, for r²SCAN+rVV10 unless another method is named. Our marks were set beforehand. A value's is in brackets, and changes between compositions or stresses have to be within 50% of their size, with 80% going the right way.", "The lattice constant a, against AlScN and GaScN films: 0.8% off on 13 values (mark 1%); the changes are 31% off; 9 of 9 go the right way. This met our marks.", "The ratio c/a, against AlScN, AlBN, GaScN and ZnMgO films: 0.9% off on 20 values (mark 1.5%); the changes are 33% off; 12 of 12 go the right way. This met our marks.", "The HSE06 gap, against AlScN, AlBN, AlYN and ZnMgO films: 12% off on 13 values (mark 10%); the changes are 39% off; 7 of 8 go the right way. This missed our marks.", "The dopant's share past which rock salt is lower than wurtzite, against where it first appears in films: 33% off on 4 values (mark 25%). This missed our marks. It's 49% against 35 to 40% in AlScN, 37% against 58% in ZnMgO, and 19% against 30% in AlCrN.", "Other dopants weren't checked, nor the effects of vacancies or strain.", "VASP's r²SCAN+rVV10 differs by 1% on 7 energies (of 339 meV per formula unit on average).", "In undoped crystals, on 33 energies (of 350 meV per formula unit on average), the differences from the RPA are 3% for r²SCAN+rVV10, 5% for r²SCAN, 9% for PBEsol, 6% for LDA and 4% for HSE06.", "A doped cell's stress-free phases are searched twice, the second time harder. So a lower form may remain.", "Another quasi-random arrangement of the dopants changed 36 energies between phases by 5% on average, and 27 meV per formula unit at most."], "energy_over_the_wurtzite_phase_meV_per_formula_unit": {"layered hexagonal (held flat)": {"r²SCAN+rVV10": 39.1, "r²SCAN": 47.7, "PBEsol": 13.0, "LDA": 7.1, "HSE06": 36.0, "methods_agree_on_the_sign": "yes"}, "rock salt": {"r²SCAN+rVV10": 42.2, "r²SCAN": 85.5, "PBEsol": -21.4, "LDA": -40.4, "HSE06": 48.0, "methods_agree_on_the_sign": "no"}, "zinc blende": {"r²SCAN+rVV10": 93.5, "r²SCAN": 91.0, "PBEsol": 90.1, "LDA": 95.9, "HSE06": 98.7, "methods_agree_on_the_sign": "yes"}}, "lowest_of_these": {"r²SCAN+rVV10": "wurtzite", "r²SCAN": "wurtzite", "PBEsol": "rock salt", "LDA": "rock salt", "HSE06": "wurtzite"}, "changes": {"from": "AlN with Mg on 25% of the cation sites and Zr on 25% of the cation sites, stress-free", "the wurtzite phase's own energy, in meV per formula unit": {"r²SCAN+rVV10": 10.0, "r²SCAN": 10.3, "PBEsol": 7.6, "LDA": 7.4, "HSE06": 10.2, "methods_agree_on_the_sign": "yes"}, "the layered hexagonal (held flat) phase's energy over the wurtzite phase's, in meV per formula unit": {"r²SCAN+rVV10": -3.9, "r²SCAN": -4.2, "PBEsol": -1.5, "LDA": -1.1, "HSE06": -3.8, "methods_agree_on_the_sign": "too close to tell"}, "the rock salt phase's energy over the wurtzite phase's, in meV per formula unit": {"r²SCAN+rVV10": -5.6, "r²SCAN": -5.6, "PBEsol": -3.9, "LDA": -4.1, "HSE06": -5.7, "methods_agree_on_the_sign": "yes"}, "the zinc blende phase's energy over the wurtzite phase's, in meV per formula unit": {"r²SCAN+rVV10": -8.1, "r²SCAN": -8.6, "PBEsol": -6.3, "LDA": -5.8, "HSE06": -8.5, "methods_agree_on_the_sign": "yes"}, "the wurtzite phase's gap, in eV": {"r²SCAN+rVV10": -0.19, "r²SCAN": -0.18, "PBEsol": -0.19, "LDA": -0.19, "HSE06": -0.18, "methods_agree_on_the_sign": "yes"}, "the wurtzite phase's last filled and first empty levels, in eV": {"HSE06": [0.22, 0.04]}}, "phases": {"wurtzite": {"search": "PET-MAD relaxed 51 starts, of which 51 kept this phase, and r²SCAN+rVV10 refined 2.", "r²SCAN+rVV10": {"a_A": 3.338, "c_A": 4.977, "c_over_a": 1.491, "mean_u": 0.4049, "least_and_most_buckling_of_a_column_A": [0.26, 0.64], "volume_per_cation_site_A3": 24.01, "by_element": {"Zr": {"coordination": 4.0, "bond_A": 2.072, "bader_charge_e": 2.29}, "Al": {"coordination": 3.9, "bond_A": 1.909, "bader_charge_e": 2.49}, "Mg": {"coordination": 3.9, "bond_A": 2.081, "bader_charge_e": 1.7}, "N": {"coordination": 3.7, "bond_A": 1.975, "bader_charge_e": -2.24}}}, "r²SCAN": {"a_A": 3.339, "c_A": 5.003}, "PBEsol": {"a_A": 3.352, "c_A": 4.931}, "LDA": {"a_A": 3.331, "c_A": 4.867}, "gap_eV": {"r²SCAN+rVV10": 1.94, "r²SCAN": 1.97, "PBEsol": 1.58, "LDA": 1.5, "HSE06": 2.69}}, "layered hexagonal (held flat)": {"r²SCAN+rVV10": {"a_A": 3.486, "c_A": 4.37, "c_over_a": 1.254, "mean_u": 0.5, "least_and_most_buckling_of_a_column_A": [0.0, 0.0], "volume_per_cation_site_A3": 22.99, "by_element": {"Zr": {"coordination": 4.7, "bond_A": 2.11, "bader_charge_e": 2.3}, "Al": {"coordination": 4.3, "bond_A": 1.969, "bader_charge_e": 2.51}, "Mg": {"coordination": 4.6, "bond_A": 2.127, "bader_charge_e": 1.7}, "N": {"coordination": 4.4, "bond_A": 2.034, "bader_charge_e": -2.25}}}, "r²SCAN": {"a_A": 3.491, "c_A": 4.378}, "PBEsol": {"a_A": 3.494, "c_A": 4.353}, "LDA": {"a_A": 3.467, "c_A": 4.314}, "gap_eV": {"r²SCAN+rVV10": 1.31, "r²SCAN": 1.34, "PBEsol": 0.99, "LDA": 0.93, "HSE06": 2.04}, "last_filled_and_first_empty_levels'_shifts_from_the_wurtzite_phase_eV": {"HSE06": [0.18, -0.47]}}, "rock salt": {"search": "PET-MAD relaxed 51 starts, of which 51 kept this phase, and r²SCAN+rVV10 refined 2.", "r²SCAN+rVV10": {"a_A": 4.29, "volume_per_cation_site_A3": 19.74, "by_element": {"Al": {"coordination": 5.6, "bond_A": 2.077, "bader_charge_e": 2.52}, "Mg": {"coordination": 5.8, "bond_A": 2.188, "bader_charge_e": 1.71}, "Zr": {"coordination": 5.8, "bond_A": 2.172, "bader_charge_e": 2.35}, "N": {"coordination": 5.7, "bond_A": 2.126, "bader_charge_e": -2.27}}}, "r²SCAN": {"a_A": 4.297}, "PBEsol": {"a_A": 4.289}, "LDA": {"a_A": 4.254}, "gap_eV": {"r²SCAN+rVV10": 1.7, "r²SCAN": 1.74, "PBEsol": 1.25, "LDA": 1.21, "HSE06": 2.37}, "last_filled_and_first_empty_levels'_shifts_from_the_wurtzite_phase_eV": {"HSE06": [-0.28, -0.6]}}, "zinc blende": {"search": "PET-MAD relaxed 51 starts, of which 51 kept this phase, and r²SCAN+rVV10 refined 2.", "r²SCAN+rVV10": {"a_A": 4.603, "volume_per_cation_site_A3": 24.38, "by_element": {"Al": {"coordination": 3.9, "bond_A": 1.911, "bader_charge_e": 2.48}, "Mg": {"coordination": 3.9, "bond_A": 2.085, "bader_charge_e": 1.69}, "Zr": {"coordination": 3.9, "bond_A": 2.061, "bader_charge_e": 2.24}, "N": {"coordination": 3.8, "bond_A": 1.976, "bader_charge_e": -2.22}}}, "r²SCAN": {"a_A": 4.61}, "PBEsol": {"a_A": 4.606}, "LDA": {"a_A": 4.569}, "gap_eV": {"r²SCAN+rVV10": 1.99, "r²SCAN": 2.01, "PBEsol": 1.66, "LDA": 1.64, "HSE06": 2.66}, "last_filled_and_first_empty_levels'_shifts_from_the_wurtzite_phase_eV": {"HSE06": [-0.2, -0.22]}}}, "r²SCAN+rVV10_structure_of_the_wurtzite_phase": {"cell_A": [[10.014, 0.0, 0.0], [0.0, 11.563, 0.0], [0.0, 0.0, 9.953]], "fractional_positions": {"Zr": "0.0036 0.0008 0.0013; 0.0012 0.4984 0.9699; 0.0142 0.6678 0.2333; 0.3385 0.9959 0.9829; 0.4961 0.2543 0.9815; 0.4878 0.4279 0.2497; 0.6631 0.1646 0.2561; 0.8397 0.4132 0.2495; 0.6695 0.1719 0.7331; 0.8354 0.7467 0.4798; 0.6641 0.6580 0.7463; 0.8392 0.9162 0.7346", "Al": "0.1598 0.2549 0.0092; 0.0129 0.1663 0.2589; 0.1661 0.4127 0.2606; 0.0115 0.0019 0.5031; 0.1719 0.2548 0.5050; 0.1731 0.4114 0.7496; 0.1737 0.7527 0.0027; 0.1754 0.9214 0.2606; 0.0060 0.4962 0.5187; 0.1753 0.7524 0.5036; 0.1742 0.9144 0.7429; 0.4856 0.2576 0.5125; 0.3178 0.1708 0.7456; 0.4865 0.4223 0.7520; 0.3328 0.6676 0.2582; 0.3202 0.5050 0.5074; 0.3262 0.6689 0.7558; 0.6667 0.9937 0.0068; 0.8420 0.2423 0.0007; 0.8455 0.2512 0.5068; 0.8328 0.4083 0.7522; 0.8269 0.7519 0.0174; 0.6568 0.6630 0.2605; 0.6647 0.4882 0.5080", "Mg": "0.0142 0.1720 0.7457; 0.0140 0.6739 0.7500; 0.3223 0.1643 0.2552; 0.3319 0.0052 0.5060; 0.3235 0.5085 0.9963; 0.4986 0.7463 0.0004; 0.4921 0.9059 0.2628; 0.4881 0.7422 0.4953; 0.4926 0.9116 0.7207; 0.6604 0.9985 0.4949; 0.6680 0.5011 0.9966; 0.8377 0.9249 0.2594", "N": "0.0164 0.0073 0.2061; 0.1543 0.2602 0.1988; 0.0051 0.1689 0.4514; 0.1600 0.4170 0.4530; 0.0160 0.9978 0.6985; 0.1761 0.2613 0.6911; 0.0035 0.1738 0.9553; 0.1665 0.4051 0.9392; 0.0123 0.4917 0.1873; 0.1831 0.7625 0.1957; 0.0132 0.6530 0.4489; 0.1560 0.9097 0.4467; 0.9990 0.4920 0.7160; 0.1800 0.7578 0.6900; 0.9988 0.6823 0.9825; 0.1616 0.9030 0.9363; 0.3224 0.9966 0.1903; 0.4965 0.2570 0.1909; 0.3328 0.1838 0.4587; 0.4930 0.4190 0.4606; 0.3198 0.0119 0.7237; 0.4826 0.2581 0.7133; 0.3147 0.1782 0.9443; 0.4950 0.4233 0.9436; 0.3109 0.5057 0.2075; 0.4979 0.7266 0.2122; 0.3134 0.6563 0.4446; 0.4957 0.9124 0.4691; 0.3262 0.5023 0.6991; 0.4908 0.7309 0.7077; 0.3155 0.6731 0.9412; 0.5151 0.9223 0.9483; 0.6660 0.0018 0.1980; 0.8462 0.2390 0.1970; 0.6648 0.1889 0.4698; 0.8408 0.4157 0.4590; 0.6711 0.0044 0.7013; 0.8435 0.2573 0.6929; 0.6826 0.1603 0.9538; 0.8313 0.3983 0.9487; 0.6713 0.5039 0.2065; 0.8241 0.7441 0.2192; 0.6677 0.6436 0.4550; 0.8478 0.9250 0.4708; 0.6640 0.4759 0.6991; 0.8384 0.7436 0.6871; 0.6864 0.6693 0.9494; 0.8266 0.9103 0.9579"}}, "run_times": ["one phase's search with PET-MAD, and its r²SCAN+rVV10 relaxations in our DFT code, 6 runs (96 atoms): 111 to 461 s each on 8 vCPUs (AMD EPYC 9755, Intel Xeon).", "one route's r²SCAN+rVV10 relaxations and elastic bands in our DFT code, with starts and steps from PET-MAD (96 atoms): 736 s on 8 vCPUs (AMD EPYC 9755).", "r²SCAN+rVV10 single points in our DFT code, with a search for lower electronic states and Bader charges (96 atoms): 904 s on 8 vCPUs (AMD EPYC 9755).", "the phases, bands and saddle relaxed again in r²SCAN, in our DFT code, with steps from PET-MAD (96 atoms): 543 s on 8 vCPUs (AMD EPYC 9755).", "r²SCAN single points in our DFT code, with a search for lower electronic states (96 atoms): 337 s on 8 vCPUs (AMD EPYC 9755).", "the phases, bands and saddle relaxed again in PBEsol, in our DFT code, with steps from PET-MAD (96 atoms): 656 s on 8 vCPUs (AMD EPYC 9755).", "PBEsol single points in our DFT code, with a search for lower electronic states (96 atoms): 74 s on 8 vCPUs (AMD EPYC 9755).", "the phases, bands and saddle relaxed again in LDA, in our DFT code, with steps from PET-MAD (96 atoms): 666 s on 8 vCPUs (Intel Xeon 6975P-C).", "LDA single points in our DFT code, with a search for lower electronic states (96 atoms): 60 s on 8 vCPUs (AMD EPYC 9755).", "HSE06 single points in our DFT code, with a search for lower electronic states (96 atoms): 71 s on one H100."]}